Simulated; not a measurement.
{"formula": "Rb2TlRuCl6", "space_group": "I4/m", "property": "Mössbauer parameters", "of": {"nucleus": "99Ru"}, "method": {"name": "r²SCAN+rVV10", "program": "dft", "known_error": "In our tests its isomer shifts missed 11 measured ones by 0.06 mm/s on average, of a range of 1.9."}, "notes": ["The parameters are for atoms at rest. Velocities are for the γ ray of 89.4 keV. The coupling is eQVzz, for the excited level's tabulated quadrupole moment Q of +231 mb (Stone, IAEA, INDC(NDS)-0833, 2021).", "The hyperfine field rests on the calculated magnetic order, leaves out its orbital and dipolar parts, which can be as large, and isn't given as a value. In our tests on two oxides, with parallel spins, it was 0.9 and 2.9 times the measured one.", "The isomer shift is against Ru metal, from the density at the nucleus by a straight line that is fitted to the measured shifts of 11 sites. Four of those are complex ions, which we calculated in salts of our own choice. We haven't compared this nucleus's calculated couplings with measured ones.", "Spin–orbit coupling is left out, which can move the gradients at and beside Tl. In our tests it moved some heavy elements' by next to nothing, and Bi's in Bi₂Se₃ by over half.", "The gradients are those of the magnetic state, whose order, uneven filling of the orbitals or slight distortion can give a site a gradient or an asymmetry that the structure's symmetry forbids.", "The gradient at Ru depends on how its open d shell is filled, which spin–orbit coupling, left out here, can change. In our tests on four salts of Fe with nearly degenerate d orbitals, the splittings were mostly 1.6 to 3 times too large.", "The remaining notes are on the crystal's structure and ground state.", "Without a U, the gap in r²SCAN+rVV10 of a compound with moments on an open d shell can be several times too narrow.", "The magnetic orders were compared without spin–orbit coupling, which is strong on Ru, and can change which is lowest.", "r²SCAN+rVV10 can choose the wrong magnetic order, or give one to a crystal that really has none."], "structure": {"cell": {"a": 7.296, "c": 10.867}, "sites": [["Rb", "4d", 0, 0.5, 0.25], ["Tl", "2a", 0, 0, 0], ["Ru", "2b", 0, 0, 0.5], ["Cl", "4e", 0, 0, 0.278], ["Cl", "8h", 0.2155, 0.348, 0]], "relaxed_in": "r²SCAN+rVV10", "starting_structure": "a calculated one from the Open Quantum Materials Database"}, "values": {"sites": {"Ru": {"isomer_shift_mm_per_s": -0.67, "quadrupole_coupling_mm_per_s": -1.6, "Vzz_1e21_V_per_m2": -20.7, "asymmetry": 0, "Vzz_axis": "along c (towards a neighbouring Cl)", "contact_hyperfine_field_T": null}}}, "ground_state": {"method": "r²SCAN+rVV10", "program": "dft", "energy_above_hull_meV_per_atom": 41, "magnetic_order": "antiferromagnetic"}, "notes_on_the_results": {"notes": ["At Ru the calculation gives a contact hyperfine field of size 19.1 T.", "By Löwdin's projections, Ru's d orbitals hold 6.80 electrons, and dxy + dx²−y² − (dxz + dyz)/2 − dz² is −0.70, with z along the axis of Vzz. These counts move charge from anions to cations, so they compare only between sites with like neighbours, and to about 0.03 electron. A positive imbalance makes Vzz more positive, but uneven p orbitals, which aren't counted, often outweigh it."]}, "run_times": {"this_property": ["r²SCAN+rVV10 single point with electric field gradients (20 atoms, 64 k-points, spin-polarised): 19 s on 16 vCPUs (AMD EPYC).", "r²SCAN+rVV10 single point (20 atoms, 64 k-points, spin-polarised): 20 s on 16 vCPUs (AMD EPYC).", "Together these used 10 vCPU-minutes."]}}